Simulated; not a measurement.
{"material": "amorphous SiO₂/largely crystalline HfO₂ with an oxide layer of Po, at 3.6×10¹⁴ cations/cm²", "family": "thinner and thicker dipole layers between amorphous silica and largely crystalline hafnia", "design": {"dopant": "Po", "codopant": null, "share": 50, "cations": 4}, "added_cations_1e14_per_cm2": {"Po": 3.63}, "method": "Learned potentials made this structure. NEP89 quenched the two films, and PET-MAD relaxed them, and then, with every mass set to 25 u, melted the middle of the stack at 5000 K, held it at 3200 K for 4.5 ps, cooled it to 1400 K in 9 ps and then to 100 K, and relaxed it. r²SCAN at 500 eV (PAW, Γ point, dipole correction) then relaxed it for up to 12 steps, towards 0.12 eV/Å. Atoms tagged 0 stayed where the potentials put them, and those tagged 2 moved as one body. The undoped stacks' and crystalline oxides' values were calculated beforehand in the DFT code, with the same PAW files. A threshold shift is the vacuum step of a blank, which is the same stack with a layer of HfO₂, less this stack's. The blank's layer has as many cations as this one. What HSE06 adds to the blank is taken from a blank with eight. No cell was tested for whether bonds still join the silica to the hafnia.", "check_against_measurements": "At this dose the method failed its check. With La, Al and Y, mean shifts from the blank were 0.165 V off, where predicting no shift gives 0.166, though the three came out in the measured order. From the stack with no layer, which wasn't the check's zero, they were 0.05 V off. The measured values were interpolated or scaled from other doses, and the other elements and quantities are unchecked at this one. No measured shift was compared for Po.", "limits": "There is no silicon channel, gate metal or fixed charge, and the layer was put at the interface by hand. The potentials have no explicit long-range electrostatics. PET-MAD's energies favour large dipoles more than r²SCAN's do, so it probably exaggerates differences between layers. The slab's free faces can set its gap. The melt's height is fixed by an assumed volume for each oxide, which the added thickness mostly repeats.", "note": "This is one small glass. Its step scatters from glass to glass by 0.6 to 1.2 V, depending on the layer, so only the mean of many is a prediction. A state's shares are as the DFT code divides it among the atoms, and another division would give other shares.", "zero_of_the_shifts": "The blank only adds HfO₂ to HfO₂, which should shift nothing, yet its vacuum step lies 0.21 ± 0.05 V from that of the stack with no layer, for an unknown cause. So the zero of these shifts is unsure by about that much, and those from the blank were mostly more negative than the measured ones.", "threshold_shift_of_all_cells_V": {"mean": -0.795, "standard_error": 0.072, "cells": 125, "mean_from_the_stack_with_no_layer": -0.567}, "r2SCAN": {"vacuum_step_hafnia_less_silica_eV": 1.242, "slab_gap_eV": 2.526, "highest_filled_state_shares": {"Si": 0.0, "O": 0.93, "Hf": 0.04, "Po": 0.02}, "lowest_empty_state_shares": {"Si": 0.05, "O": 0.49, "Hf": 0.02, "Po": 0.44}, "threshold_shift_V": -1.741, "largest_force_left_eV_per_angstrom": 0.119, "dopants": {"Po": {"effective_coordination_number": 3.85, "oxygen_bond_angstrom": 2.086, "share_of_its_oxygens_on_Si": 0.27, "share_of_its_oxygens_on_Hf": 0.67}}, "Si_O_Si_bridges": 40, "oxygens_on_one_Si": 16, "O_O_bonds": 0}, "structure_from_the_learned_potentials": {"cell_angstrom": [10.5, 10.5, 29.0], "elements": "Si O O Si Si Si Si O O Si Si O Si O O O O O O Si O O Si O O O O Si O Si O Si O O O O O O Si O O O Si O Si O Si Si O Si O Si Si O O Si O O O O O O O Si O Si O O O O O O O O O O Hf O O O O O O Hf Hf O Hf Hf Hf Hf O Hf O O Hf Hf Hf O O O O O O Hf Hf O O O O O O O Hf O O Hf O O O O O Hf O Hf O O O O O O O Hf O Hf O Hf Hf O O O Hf O Hf Hf O Po O O O Po Po O O Po O O", "tags": "111001111100101010001101100110101000101010111000011100101001101101110101111211211211111112111211211121221121112122111221211122121221121121112211111111111111", "positions_angstrom": [[7.253, 6.031, 16.693], [4.199, 4.747, 10.853], [5.189, 7.56, 10.935], [3.596, 3.694, 6.565], [5.059, 10.08, 8.384], [8.136, 4.666, 11.862], [5.394, 6.562, 14.502], [9.05, 0.585, 12.028], [4.846, 8.759, 17.94], [1.493, 8.273, 12.105], [6.963, 6.134, 8.152], [6.933, 4.547, 8.442], [10.391, 0.373, 11.154], [4.485, 0.013, 5.174], [2.31, 2.702, 14.246], [4.47, 0.942, 7.688], [1.128, 4.357, 11.355], [0.477, 1.61, 7.832], [4.698, 9.013, 7.237], [1.615, 8.083, 7.023], [5.354, 8.148, 14.594], [10.236, 5.813, 9.326], [4.222, 6.594, 6.517], [6.494, 1.672, 12.131], [8.198, 3.581, 10.624], [10.227, 4.294, 7.174], [6.672, 10.283, 8.551], [4.44, 8.941, 11.181], [5.217, 5.957, 13.032], [5.058, 1.201, 6.171], [2.859, 8.443, 16.202], [3.952, 9.093, 5.773], [9.948, 10.49, 9.64], [4.401, 7.62, 5.237], [2.312, 8.982, 5.814], [0.42, 6.954, 6.951], [0.765, 4.708, 15.267], [8.428, 6.353, 7.449], [4.283, 3.523, 9.74], [5.656, 6.439, 7.26], [0.723, 9.653, 11.768], [4.059, 3.789, 8.112], [1.575, 3.06, 10.508], [3.126, 2.541, 10.418], [7.226, 3.273, 9.373], [4.502, 2.638, 5.72], [7.608, 0.792, 7.652], [0.862, 3.185, 7.649], [8.03, 2.126, 8.524], [6.773, 7.235, 10.919], [5.493, 3.309, 16.951], [0.243, 5.674, 10.877], [9.959, 5.845, 7.69], [2.048, 3.235, 6.548], [7.038, 5.736, 11.4], [10.395, 0.1, 8.085], [7.075, 7.213, 9.33], [1.39, 3.783, 9.075], [3.802, 5.15, 5.916], [0.762, 1.764, 11.065], [5.274, 9.925, 12.161], [8.996, 0.065, 7.223], [9.511, 5.508, 11.912], [4.099, 4.884, 12.53], [0.916, 9.347, 7.824], [7.932, 0.308, 15.877], [5.733, 2.779, 9.807], [7.621, 8.388, 11.69], [6.688, 1.162, 6.336], [1.007, 7.054, 11.186], [2.917, 7.122, 7.432], [0.587, 0.618, 14.27], [3.544, 7.957, 20.195], [1.114, 10.109, 17.173], [6.621, 10.018, 16.508], [6.792, 0.39, 23.826], [4.568, 9.548, 15.761], [8.773, 10.117, 18.93], [8.722, 6.166, 22.186], [5.874, 6.092, 17.596], [0.734, 0.758, 19.455], [9.986, 4.126, 21.444], [2.995, 10.101, 14.415], [10.052, 0.847, 17.794], [7.462, 3.154, 18.065], [10.424, 5.83, 18.519], [4.205, 1.958, 17.874], [5.131, 7.118, 19.311], [0.18, 2.512, 20.47], [5.32, 5.966, 22.695], [4.121, 5.95, 15.364], [5.702, 2.424, 20.798], [4.644, 3.432, 13.155], [3.632, 9.558, 22.654], [6.772, 10.057, 18.685], [10.392, 6.09, 20.839], [7.659, 7.744, 21.48], [3.456, 0.189, 19.601], [6.751, 5.96, 15.151], [2.266, 5.802, 16.977], [6.704, 4.968, 23.669], [3.007, 8.643, 11.751], [0.424, 7.667, 21.95], [5.552, 10.009, 22.635], [2.749, 9.305, 18.356], [6.601, 8.495, 19.859], [7.466, 2.833, 21.736], [6.128, 6.328, 20.893], [3.968, 2.688, 19.686], [3.911, 5.429, 19.09], [2.044, 2.629, 21.57], [1.092, 8.487, 19.277], [2.796, 0.701, 21.398], [6.118, 8.037, 22.806], [9.338, 2.608, 18.896], [1.996, 6.279, 14.952], [2.729, 5.447, 13.191], [6.438, 0.422, 21.018], [4.678, 4.253, 21.672], [8.127, 1.476, 17.009], [3.566, 6.698, 23.198], [2.981, 4.23, 20.616], [1.357, 3.754, 19.29], [1.152, 9.45, 15.275], [8.601, 9.424, 22.097], [9.945, 0.958, 21.541], [0.249, 2.478, 16.539], [8.957, 2.553, 23.775], [4.988, 1.17, 14.662], [1.893, 5.792, 21.163], [4.512, 1.444, 22.222], [0.989, 4.326, 17.403], [7.695, 1.091, 14.511], [8.234, 1.082, 22.656], [0.399, 7.506, 15.863], [10.276, 9.488, 20.751], [8.358, 4.209, 22.871], [6.06, 1.434, 18.739], [2.878, 3.334, 17.184], [3.598, 0.341, 17.022], [2.516, 7.825, 21.953], [1.511, 9.756, 21.702], [4.162, 4.938, 17.152], [6.483, 2.522, 13.803], [8.012, 7.378, 17.086], [9.977, 7.73, 17.769], [6.587, 3.834, 19.588], [7.796, 3.927, 13.242], [1.375, 7.935, 13.685], [0.294, 2.637, 14.474], [3.476, 1.275, 13.306], [9.201, 7.639, 20.045], [4.34, 9.756, 9.761], [7.196, 10.462, 11.275], [8.101, 4.698, 16.99], [9.351, 10.04, 16.063]]}, "structure_after_r2SCAN": {"cell_angstrom": [10.5, 10.5, 29.0], "elements": "Si O O Si Si Si Si O O Si Si O Si O O O O O O Si O O Si O O O O Si O Si O Si O O O O O O Si O O O Si O Si O Si Si O Si O Si Si O O Si O O O O O O O Si O Si O O O O O O O O O O Hf O O O O O O Hf Hf O Hf Hf Hf Hf O Hf O O Hf Hf Hf O O O O O O Hf Hf O O O O O O O Hf O O Hf O O O O O Hf O Hf O O O O O O O Hf O Hf O Hf Hf O O O Hf O Hf Hf O Po O O O Po Po O O Po O O", "tags": "111001111100101010001101100110101000101010111000011100101001101101110101111211211211111112111211211121221121112122111221211122121221121121112211111111111111", "positions_angstrom": [[7.358, 6.229, 16.698], [4.256, 4.805, 10.852], [5.241, 7.638, 10.932], [3.596, 3.694, 6.565], [5.059, 10.08, 8.384], [8.193, 4.752, 11.848], [5.443, 6.703, 14.534], [9.107, 0.566, 12.053], [5.035, 9.032, 18.045], [1.579, 8.31, 12.154], [6.963, 6.134, 8.152], [6.933, 4.547, 8.442], [10.441, 0.376, 11.166], [4.485, 0.013, 5.174], [2.468, 2.812, 14.431], [4.47, 0.942, 7.688], [1.167, 4.388, 11.349], [0.477, 1.61, 7.832], [4.698, 9.013, 7.237], [1.615, 8.083, 7.023], [5.41, 8.29, 14.646], [10.293, 5.86, 9.317], [4.222, 6.594, 6.517], [6.655, 1.719, 12.217], [8.225, 3.646, 10.612], [10.227, 4.294, 7.174], [6.672, 10.283, 8.551], [4.5, 9.017, 11.204], [5.253, 6.104, 13.053], [5.058, 1.201, 6.171], [3.022, 8.626, 16.457], [3.952, 9.093, 5.773], [9.961, 10.514, 9.646], [4.401, 7.62, 5.237], [2.312, 8.982, 5.814], [0.42, 6.954, 6.951], [0.796, 4.816, 15.312], [8.428, 6.353, 7.449], [4.309, 3.566, 9.758], [5.656, 6.439, 7.26], [0.782, 9.656, 11.744], [4.059, 3.789, 8.112], [1.6, 3.079, 10.514], [3.156, 2.585, 10.427], [7.242, 3.288, 9.385], [4.502, 2.638, 5.72], [7.608, 0.792, 7.652], [0.862, 3.185, 7.649], [8.03, 2.126, 8.524], [6.819, 7.312, 10.894], [5.585, 3.522, 17.065], [0.319, 5.732, 10.87], [9.959, 5.845, 7.69], [2.048, 3.235, 6.548], [7.09, 5.822, 11.395], [10.395, 0.1, 8.085], [7.074, 7.239, 9.298], [1.39, 3.783, 9.075], [3.802, 5.15, 5.916], [0.796, 1.779, 11.068], [5.373, 10.022, 12.116], [8.996, 0.065, 7.223], [9.566, 5.595, 11.874], [4.174, 4.977, 12.557], [0.916, 9.347, 7.824], [8.096, 0.51, 16.006], [5.753, 2.785, 9.827], [7.689, 8.498, 11.576], [6.688, 1.162, 6.336], [1.125, 7.085, 11.204], [2.917, 7.122, 7.432], [0.845, 0.726, 14.259], [3.702, 8.239, 20.248], [1.272, 10.334, 17.26], [6.798, 10.178, 16.58], [6.956, 0.668, 23.91], [4.756, 9.667, 15.952], [8.979, 10.329, 19.084], [8.886, 6.445, 22.27], [5.981, 6.344, 17.608], [0.93, 1.045, 19.542], [10.15, 4.404, 21.529], [3.17, 10.137, 14.539], [10.224, 1.052, 17.925], [7.585, 3.375, 18.139], [10.524, 6.025, 18.61], [4.306, 2.152, 18.013], [5.299, 7.372, 19.377], [0.342, 2.795, 20.566], [5.484, 6.245, 22.78], [4.182, 6.076, 15.399], [5.854, 2.735, 20.902], [4.76, 3.546, 13.15], [3.797, 9.836, 22.738], [6.964, 10.351, 18.809], [10.553, 6.352, 20.935], [7.823, 8.023, 21.564], [3.614, 0.503, 19.645], [6.82, 6.117, 15.16], [2.323, 5.921, 17.02], [6.869, 5.246, 23.754], [3.089, 8.733, 11.828], [0.589, 7.946, 22.034], [5.716, 10.287, 22.72], [2.89, 9.543, 18.467], [6.782, 8.763, 19.92], [7.63, 3.111, 21.82], [6.27, 6.614, 20.967], [4.131, 2.987, 19.792], [4.049, 5.708, 19.158], [2.208, 2.908, 21.655], [1.201, 8.738, 19.343], [2.961, 0.98, 21.482], [6.282, 8.315, 22.89], [9.564, 2.913, 18.912], [2.037, 6.334, 15.0], [2.784, 5.494, 13.206], [6.602, 0.7, 21.102], [4.842, 4.532, 21.756], [8.236, 1.575, 17.245], [3.73, 6.976, 23.282], [3.14, 4.512, 20.718], [1.529, 4.034, 19.398], [1.323, 9.564, 15.421], [8.765, 9.702, 22.181], [10.109, 1.236, 21.625], [0.361, 2.596, 16.578], [9.121, 2.832, 23.859], [5.113, 1.301, 14.68], [2.057, 6.071, 21.247], [4.677, 1.722, 22.306], [1.063, 4.459, 17.518], [7.878, 1.422, 14.706], [8.398, 1.36, 22.74], [0.574, 7.682, 15.982], [10.438, 9.748, 20.864], [8.523, 4.487, 22.955], [6.19, 1.704, 18.849], [2.966, 3.506, 17.307], [3.762, 0.559, 17.058], [2.68, 8.103, 22.038], [1.675, 10.035, 21.786], [4.251, 5.134, 17.251], [6.555, 2.662, 13.849], [8.198, 7.543, 17.042], [10.095, 7.913, 17.89], [6.794, 4.116, 19.663], [7.884, 4.039, 13.236], [1.474, 8.011, 13.735], [0.447, 2.72, 14.556], [3.502, 1.321, 13.48], [9.352, 7.877, 20.12], [4.337, 9.785, 9.76], [7.264, 10.566, 11.255], [8.184, 4.876, 16.99], [9.531, 10.268, 16.138]]}, "run_times": ["melt and quench of 2 cells with the learned potential PET-MAD, 64 runs (156 atoms): 1,996 to 5,693 s each on 4 vCPUs (AMD EPYC, Intel Xeon).", "r²SCAN relaxation, 128 runs (156 atoms): 351 to 2,498 s each on 16 vCPUs (AMD EPYC, Intel Xeon).", "HSE06 single point, 4 runs (156 atoms): 860 to 1,402 s each on 16 vCPUs (AMD EPYC, Intel Xeon)."]}